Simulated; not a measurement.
{"formula": "Ni2Rh9Pt", "space_group": "P4/mmm", "property": "magnetocrystalline anisotropy and orbital moments", "method": {"name": "r²SCAN with spin–orbit coupling, in the projected form, by second variation, summed by tetrahedra, without the spins' canting", "program": "dft", "known_error": "On 20 ferromagnetic metals in our tests, given their measured structures and orders, it had the measured easy direction for 16 and the anisotropy constant within a factor of two for 10, but another order can reverse its sign. r²SCAN has no unique form for spins that can tilt. On 60 random magnets with small cells, in the DFT code but with smearing, older PAW data and coarser k-meshes, the spin–orbit part in its multicollinear form, which we trust less, differed from the projected form's by a median of 21%, and had the other sign for 6."}, "notes": ["These values belong to the calculated collinear order, which may well not be the real one, and another order would have others.", "The anisotropy is for 0 K, and includes the dipolar energy. We haven't tested the orbital moments against measurements.", "The remaining notes are on the crystal's structure and ground state.", "r²SCAN can give a metal moments that are too large, or that the real one lacks, and can choose the wrong order."], "caution": "Some of these results are doubtful; see the notes after them.", "values": {"anisotropy_constant_MJ_per_m3": 0.13, "anisotropy_energy_meV_per_magnetic_atom": 0.021, "easy_axis": "c", "direction_is_clear_of_the_k_point_error": true, "orbital_moments_μB": {"spins along c": {"Ni": 0.053, "Rh2": 0.046, "Rh3": 0.051, "Rh4": 0.032}, "spins along [110]": {"Ni": 0.052, "Rh2": 0.05, "Rh3": 0.05, "Rh4": 0.03}}}, "structure": {"cell": {"a": 3.782, "c": 11.313}, "sites": [["Ni", "2g", 0, 0, 0.3362], ["Rh", "1c", 0.5, 0.5, 0], ["Rh", "2e", 0, 0.5, 0.5], ["Rh", "2h", 0.5, 0.5, 0.3359], ["Rh", "4i", 0, 0.5, 0.1727], ["Pt", "1a", 0, 0, 0]], "relaxed_in": "r²SCAN", "starting_structure": "a calculated one from the Alexandria database"}, "ground_state": {"method": "r²SCAN", "program": "dft", "energy_above_hull_meV_per_atom": 41, "magnetic_order": "antiferromagnetic", "kind_of_order_is_decided_in_this_method": false}, "notes_on_the_results": {"notes": ["In the calculated order, spins are parallel out to 7.56 Å, and opposed in all of the Rh3–Rh3 pairs at 7.60 Å and in all of the Ni–Ni pairs at 7.61 Å. That leaves out the Rh atoms with smaller moments. An element's sites are numbered as they come in the structure. The real crystal's pattern can be another.", "Spin–orbit coupling is added to the collinear state by second variation. In r²SCAN the spin moments within atomic spheres are Ni ±1.05, Rh2 ±0.60, Rh3 ±0.62, Rh4 ±0.47 μB. The magnetic atoms are taken to be those of Ni, Rh2 and Rh3.", "The easy axis is c. Spins at right angles to it, along [110], cost 0.0215 meV per magnetic atom more, so K = 0.128 MJ/m³, to within about 0.046 from the k-points and how they are summed. Within the plane, [110] is easier than a by 0.0084 meV per magnetic atom.", "In meV per magnetic atom, the energy along [110] less that along c is made of +0.044 from spin–orbit coupling in second variation with smearing, −0.006 from removing the smearing and −0.016 from the dipolar fields between the atoms (without a sample's shape). Half the change in each element's spin–orbit energy is Ni −0.023, Rh +0.126, Pt −0.079. That splits what two elements cause together equally between them, and would add up to the first part if second order were exact.", "Orbital moments are means over a site's atoms, projected on orthogonalised (Löwdin) atomic orbitals, in second variation, and positive where parallel to the atom's spin.", "The elements' parts nearly cancel, so second variation may be far off a self-consistent result.", "The dipolar part is summed over the spin density of the run without spin–orbit coupling. It leaves out each atom's field on itself, taking an atom to be all the points that lie nearest to it.", "In its projected form, r²SCAN sees the spin density only along the direction that is being tested, so a tilt of the spins away from that direction has no exchange field. Symmetry lets the spins cant when they lie along some of these directions. The projected form leaves out the energy of that canting, which can exceed the whole anisotropy, and reverse its sign.", "The finest k-mesh has 4,374 points. The directions' energies are summed on it by tetrahedra, which have no smearing but converge more slowly with the k-mesh. The density, the spin and orbital moments and the elements' shares have a Gaussian smearing of 0.1 eV. The PAW data and the cutoff, of 627 eV, are the defaults of the DFT code.", "The remaining notes are on the crystal's structure and ground state.", "The magnetic order is undecided, since the lowest states are too close to rank with confidence."]}, "run_times": {"this_property": ["r²SCAN single point (24 atoms, 162 k-points, spin-polarised): 44 s on 16 vCPUs (Intel Xeon).", "NumPy and SciPy, dipolar sum over the spin density: 9 s on 16 vCPUs (Intel Xeon).", "r²SCAN single point with force-theorem magnetic anisotropy, continued from the converged state, 3 runs (24 atoms, 162 k-points, spin-polarised): from 2.9 min to 15 min (4,374-point k-mesh for the non-self-consistent bands) on 16 vCPUs (Intel Xeon), summing to 26 min.", "Together these used 7.2 vCPU-hours."]}}